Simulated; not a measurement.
{"formula": "SnGe6Te8", "space_group": "R-3", "property": "one free layer's structure and bands, and the energy to peel it off the crystal", "method": {"name": "r²SCAN+rVV10, with HSE06 for the gap that is marked so", "program": "dft", "known_error": "In our tests its exfoliation energies lay within the wide scatter of measurements for three crystals and 35% under the one measurement for a fourth, the gaps of 11 monolayers were on average a fifth narrower than tunnelling spectra give on a substrate (which itself narrows them), and the ionisation energies of three dichalcogenides were within 0.15 eV of the usual values on a substrate, so that with the narrow gaps their affinities came out 0.4 to 0.6 eV too large, while wide-gap BN's ionisation energy was 1.5 eV too small. Those tests were all without HSE06."}, "notes": ["Here k is in the reciprocal vectors of the layer's cell.", "The layer's other figures leave out spin–orbit coupling.", "The layer was relaxed with about 14 Å of vacuum between its images, keeping its symmetry, and wasn't tested for distortions or unstable vibrations. Its cell is converged to about 0.3% by its stress, with any steps made between relaxations in fixed cells.", "The space group and the ground state are the bulk crystal's, as are the sizes of the errors in the later notes, though their warnings about the method hold for the layer too."], "caution": "Some of these results are doubtful; see the notes after them.", "values": {"exfoliation_energy_meV_per_Å2": 19.2, "exfoliation_energy_meV_per_atom": 105, "layer_band_gap_eV": 0.25, "layer_gap_is_direct": false, "layer_least_direct_gap_eV": 0.52, "layer_valence_top_at": "a point near k = (0.14, 0.25)", "layer_conduction_bottom_at": "Γ", "layer_band_gap_hse06_eV": 0.46, "layer_band_gap_with_spin_orbit_eV": 0.22, "layer_ionisation_energy_eV": 5.2, "layer_electron_affinity_eV": 4.95, "layer_magnetic_order": "none", "layer_thickness_between_outermost_nuclei_Å": 3.33, "layer_strain_when_freed_percent": -0.7, "layer_spacing_in_the_crystal_Å": 5.65, "shortest_contact_between_layers_Å": 3.79}, "structure": {"free_layer": {"layer_group_in_its_standard_setting": "p-3", "cell": {"a": 9.669, "b": 9.669, "gamma": 120.0}, "columns": ["element", "x", "y", "height_Å"], "atoms": [["Sn", 0.0, 0.0, 0.0], ["Ge", 0.0861, 0.4317, -0.385], ["Ge", 0.3456, 0.9139, -0.385], ["Ge", 0.5683, 0.6544, -0.385], ["Ge", 0.4317, 0.3456, 0.385], ["Ge", 0.6544, 0.0861, 0.385], ["Ge", 0.9139, 0.5683, 0.385], ["Te", 0.0459, 0.7739, -1.664], ["Te", 0.2261, 0.272, -1.664], ["Te", 0.728, 0.9541, -1.664], ["Te", 0.6667, 0.3333, -1.013], ["Te", 0.3333, 0.6667, 1.013], ["Te", 0.272, 0.0459, 1.664], ["Te", 0.7739, 0.728, 1.664], ["Te", 0.9541, 0.2261, 1.664]], "relaxed_in": "r²SCAN+rVV10"}, "bulk_crystal": {"cell": {"a": 9.737, "c": 16.946}, "sites": [["Sn", "3a", 0, 0, 0], ["Ge", "18f", 0.0126, 0.2468, 0.3589], ["Te", "6c", 0, 0, 0.2765], ["Te", "18f", 0.0443, 0.7716, 0.0969]], "relaxed_in": "r²SCAN+rVV10", "starting_structure": "a calculated one from the Alexandria database"}}, "ground_state": {"method": "r²SCAN+rVV10", "program": "dft", "energy_above_hull_meV_per_atom": 87, "magnetic_order": "none"}, "notes_on_the_results": {"notes": ["Where the edges lie is less sure than the gap, since other valleys may come close.", "In HSE06, by the DFT code, at the same positions and without spin–orbit coupling, the layer's gap is 0.46 eV, indirect by 0.29 eV. The crystal's gap in HSE06 is 0.24 eV.", "In the DFT code's r²SCAN+rVV10, the layer's gap is 0.22 eV with spin–orbit coupling and 0.25 eV without. The gaps alone don't show whether it has inverted the bands.", "The shortest contact between the crystal's layers is Ge–Te, which may be partly a chemical bond, unlike those in the van der Waals crystals of our tests.", "The remaining notes are on the crystal's structure and ground state.", "The ground state's bands, in r²SCAN+rVV10, touch or overlap only slightly, and that functional can close a real gap."]}, "run_times": {"this_property": ["r²SCAN+rVV10 single point, 12 runs (15 atoms): from 13 s (36 k-points, cell with vacuum) to 73 s (432 k-points) on 16 vCPUs, summing to 6.9 min.", "r²SCAN+rVV10 single point, 2 runs (15 atoms, cell with vacuum): 16 s (9 k-points) and 19 s (16 k-points) on 4 vCPUs (AMD EPYC).", "r²SCAN+rVV10 relaxation in a fixed cell, 3 runs (15 atoms, 36 k-points, cell with vacuum): from 18 s (5 steps) to 24 s (7 steps) on 16 vCPUs (AMD EPYC), summing to 63 s.", "r²SCAN+rVV10 single point with band energies, 6 runs (15 atoms, 16 k-points, cell with vacuum): from 16 s (bands at 15 k-points) to 57 s (bands at 21 k-points) on 16 vCPUs, summing to 3.5 min.", "HSE06 single point with band energies, 2 runs (15 atoms, 4 k-points, cell with vacuum): 23 s (bands at 2 k-points) and 37 s (bands at 4 k-points) on 32 vCPUs (AMD EPYC).", "HSE06 single point with band energies, 2 runs (15 atoms, 50 k-points): 43 s (bands at 2 k-points) and 65 s (bands at 3 k-points) on 16 vCPUs (AMD EPYC).", "r²SCAN+rVV10+SOC single point with band energies, 2 runs (15 atoms, 9 k-points, cell with vacuum): 25 s (with a search for the band edges over many further k-points) and 32 s (bands at 11 k-points) on 16 vCPUs (AMD EPYC).", "Together these used 4.4 vCPU-hours."]}}